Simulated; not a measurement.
{"formula": "ZnSnWO6", "space_group": "P-31c", "property": "relaxed structure and formation energy", "method": {"name": "r²SCAN", "program": "dft", "known_error": "On oxides and halides in our tests, it missed measured formation enthalpies by 0.07 eV per atom and volumes by 1% on average. Its competing phases and elements may have used any of our builds. Put on one zero, their energies agreed within 0.13 meV per atom in nine of ten, but about one magnetic run in fifty ended in another state."}, "notes": ["A learned potential took the relaxation's first steps, and DFT finished it. No distortion of lower symmetry was looked for, except any that an order of spins or orbitals brings, so the crystal may be unstable against one.", "The values with spin–orbit coupling rest on a further run, with no atom moved. All the others leave it out.", "The hull is built from a list of measured and predicted phases of these elements, in the same method. Most of those were relaxed by a learned potential and then loosely by DFT, which in a few left the potential's cell as it was.", "In our tests the cohesive energies of 22 transition metals missed by 0.4 eV per atom on average, and a compound carries its elements' errors in proportion.", "Our list of phases has no other structure of this formula, so none was compared.", "The gap in r²SCAN is typically 20 to 30% too narrow, by our tests."], "structure": {"cell": {"a": 5.073, "c": 9.018}, "sites": [["Zn", "2c", "1/3", "2/3", 0.25], ["Sn", "2b", 0, 0, 0], ["W", "2d", "2/3", "1/3", 0.25], ["O", "12i", 0.0272, 0.3499, 0.6298]], "relaxed_in": "r²SCAN", "before_relaxation": {"source": "a calculated one from the Alexandria database", "space_group": "P-31c", "cell": {"a": 5.163, "c": 9.132}, "sites": [["Zn", "2c", "1/3", "2/3", 0.25], ["Sn", "2b", 0, 0, 0], ["W", "2d", "2/3", "1/3", 0.25], ["O", "12i", 0.0261, 0.3497, 0.6294]]}}, "values": {"formation_energy_eV_per_atom": -1.941, "energy_above_hull_meV_per_atom": 110, "cohesive_energy_eV_per_atom": 5.25, "band_gap_eV": 2.84, "gap_is_direct": false, "least_direct_gap_eV": 2.97, "density_g_per_cm3": 7.67, "volume_Å3_per_atom": 11.17, "magnetic_order": "none", "formation_energy_with_spin_orbit_eV_per_atom": -1.932, "band_gap_with_spin_orbit_eV": 2.81, "least_direct_gap_with_spin_orbit_eV": 2.94, "dimensions_of_bonding": 3, "is_polar": false, "nearest_neighbours_Å": {"W–O": 1.92, "Sn–O": 2.07, "Zn–O": 2.09}, "neighbours": {"Zn": "6 O at 2.09 Å [ZnO₆ octahedron, angles 82 to 96°]", "Sn": "6 O at 2.07 Å [SnO₆ octahedron]", "W": "6 O at 1.92 Å [WO₆ octahedron]", "O": "1 W at 1.92 Å, 1 Sn at 2.07 Å and 1 Zn at 2.09 Å"}, "shortest_distances_of_other_pairs_Å": {"Zn–W": 2.93, "Zn–Sn": 3.7, "Sn–W": 3.7}, "lowest_mixture_of_other_formulas": [{"formula": "ZnWO4", "space_group": "P2/c", "share_of_atoms": 0.667, "formation_energy_eV_per_atom": -2.141, "structure_is_from": "the Materials Project"}, {"formula": "SnO2", "space_group": "P4_2/mnm", "share_of_atoms": 0.333, "formation_energy_eV_per_atom": -1.869, "structure_is_from": "the Materials Project"}], "energy_above_that_mixture_meV_per_atom": 110}, "notes_on_the_results": {"notes": ["Through its 6 O, Zn shares edges with 3 W, and corners with 6 Sn. Through its 6 O, Sn shares corners with 6 Zn and 6 W. Through its 6 O, W shares edges with 3 Zn, and corners with 6 Sn.", "The formation energy is relative to hcp Zn, grey Sn, bcc W and O₂ molecules.", "No moments survive from a start with parallel spins.", "The band gap is indirect, from Γ to a point near k = (0.35, 0.31, 0.17). The least direct gap lies at a point near k = (0.35, 0.3, 0.06). Here k is in the reciprocal axes of the conventional cell."]}, "run_times": {"relaxation_and_ground_state": ["The learned potential PET-MAD, first guess at the structure, which DFT may not use (18 atoms): 13 s on 4 vCPUs (AMD EPYC).", "r²SCAN single point, 3 runs (18 atoms): from 7 s (48 k-points) to 17 s (256 k-points) on 4 vCPUs (AMD EPYC), summing to 35 s.", "r²SCAN relaxation (18 atoms, 48 k-points, 6 steps): 12 s on 4 vCPUs (AMD EPYC).", "r²SCAN single point with band energies, 3 runs (18 atoms, 48 k-points): from 15 s (bands at 52 k-points) to 19 s (bands at 57 k-points) on 4 vCPUs (AMD EPYC), summing to 50 s.", "r²SCAN+SOC single point with band energies (18 atoms, 48 k-points, bands at 10 k-points): 9 s on 16 vCPUs (AMD EPYC).", "Together these used 9.7 vCPU-minutes."]}}